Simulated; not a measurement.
{"formula": "La4N2Te3", "space_group": "C2/m", "property": "lattice thermal conductivity", "of": {"temperature_K": 600}, "method": {"name": "the phonons' Boltzmann equation with three-phonon, four-phonon and isotope scattering, and wave-like tunnelling between branches, on forces from r²SCAN+rVV10", "program": "The DFT code, phono3py 4.13 and FourPhonon 1.3, with our own scripts for the force constants", "known_error": "In our test of r²SCAN near 300 K on 44 crystals that are bonded in three dimensions, it lay typically 13% above single crystals' measured values and 50% above polycrystals', and one in ten was off by a factor of 2."}, "notes": ["The crystal is taken as perfectly ordered, and any mixing of its elements on one kind of site, as in a solid solution, would usually lower the conductivity, and greatly if their masses differ widely.", "The conductivity is a mean over directions, for the perfect lattice as it is at 0 K, whether or not that survives to this temperature.", "The force constants were fitted to the forces in 158 randomly displaced supercells, with Born charges found by perturbation theory with r²SCAN.", "The strongest bonds set the cubic forces' share, which says little of a loosely held atom.", "The carriers' medians are weighted by the heat that each mode carries, and that of the free path needn't be the product of the other two. These medians follow whichever modes still carry the heat, so more scattering can raise them.", "The carriers' speed along a direction is only its part that way, and the figures that name no direction are of the mean.", "Branches are counted from the lowest at each wavevector.", "The phonons' mesh has 1,050 wavevectors, and a listed mode's share of the heat is that of all its equivalent wavevectors together. The modes nearest Γ also stand for the longer waves that the mesh misses, so their shares, and those of the lowest frequencies, depend on the mesh. The four-phonon rates are sampled at random, so the lifetime and share of a mode that is scattered mostly that way can be far off.", "Tunnelling between branches is in the conductivity, and is left out of the shares of the heat and of the medians.", "An element's sites are numbered in the order in which the structure lists them.", "Wavevectors q are in the reciprocal axes of the conventional cell.", "The values leave out spin–orbit coupling.", "The remaining notes are on the crystal's structure and ground state.", "Without spin–orbit coupling, a narrow gap in r²SCAN+rVV10 of a compound of Sb, Te, Hg or Tl can be too wide as well as too narrow.", "With spin–orbit coupling a gap in r²SCAN+rVV10 is usually too narrow, so it needn't be nearer the real one than the gap without."], "caution": "The crystal's structure or ground state is in some doubt; see the notes after the results.", "values": {"conductivity_W_per_m_K": 1.0, "conductivity_by_axis_W_per_m_K": {"a": 0.6, "b": 1.6, "c": 0.72}, "principal_conductivities_W_per_m_K": [0.57, 0.92, 1.6], "isotopically_pure_conductivity_W_per_m_K": 1.0, "conductivity_in_100_nm_grains_W_per_m_K": 0.93, "conductivity_by_axis_within_one_100_nm_grain_W_per_m_K": {"a": 0.52, "b": 1.5, "c": 0.64}, "frequency_below_which_heat_is_carried_in_100_nm_grains_cm-1": {"50%": 52, "90%": 380}, "percent_of_heat_by_the_lowest_three_branches_in_100_nm_grains": 54, "lattice_thermal_diffusivity_mm2_per_s": 0.74, "isochoric_heat_capacity_MJ_per_m3_K": 1.41, "heat_carriers": {"median_free_path_nm": 5.1, "median_speed_km_per_s": 1.7, "median_lifetime_ps": 3.8, "percent_of_heat_capacity_that_carries_half_the_heat": 3.5}, "heat_carriers_along_the_best_direction": {"median_speed_km_per_s": 1.3, "median_lifetime_ps": 3.2, "percent_of_heat_capacity_that_carries_half_the_heat": 3.8}, "heat_carriers_along_the_worst_direction": {"median_speed_km_per_s": 1.2, "median_lifetime_ps": 5.2, "percent_of_heat_capacity_that_carries_half_the_heat": 0.64}, "frequency_below_which_heat_is_carried_cm-1": {"50%": 46, "90%": 333}, "percent_of_heat_by_frequency_cm-1": {"0 to 50": 54, "50 to 100": 24, "100 to 150": 7, "150 to 200": 2, "200 to 250": 0, "250 to 300": 2, "300 to 350": 1, "350 to 400": 1, "400 to 450": 1, "450 to 500": 3, "over 500": 4}, "percent_of_heat_by_branch": {"1": 19, "2": 21, "3": 20, "4": 3, "5": 3, "6": 2, "7 to 27": 31}, "modes_that_carry_the_most_heat": [{"branch": 3, "at": "q = (0, 1/15, 0)", "equivalent_wavevectors": 2, "frequency_cm-1": 20, "speed_km_per_s": 3.7, "lifetime_ps": 20, "percent_of_heat": 1.8}, {"branch": 3, "at": "q = (0, 1/15, 1/7)", "equivalent_wavevectors": 4, "frequency_cm-1": 28, "speed_km_per_s": 3.5, "lifetime_ps": 10, "percent_of_heat": 1.4}, {"branch": 3, "at": "q = (1/5, 0, 0)", "equivalent_wavevectors": 2, "frequency_cm-1": 20, "speed_km_per_s": 3.6, "lifetime_ps": 17, "percent_of_heat": 1.4}, {"branch": 1, "at": "q = (1/5, 1/15, −1/7)", "equivalent_wavevectors": 4, "frequency_cm-1": 14, "speed_km_per_s": 1.9, "lifetime_ps": 34, "percent_of_heat": 1.3}, {"branch": 3, "at": "q = (1/5, 1/15, −1/7)", "equivalent_wavevectors": 4, "frequency_cm-1": 26, "speed_km_per_s": 3.3, "lifetime_ps": 9.8, "percent_of_heat": 1.1}, {"branch": 3, "at": "q = (1/5, 0, −1/7)", "equivalent_wavevectors": 2, "frequency_cm-1": 18, "speed_km_per_s": 3.1, "lifetime_ps": 18, "percent_of_heat": 1.1}, {"branch": 1, "at": "q = (0, 1/15, 0)", "equivalent_wavevectors": 2, "frequency_cm-1": 10, "speed_km_per_s": 1.9, "lifetime_ps": 51, "percent_of_heat": 1.1}, {"branch": 2, "at": "q = (0, 0, 1/7)", "equivalent_wavevectors": 2, "frequency_cm-1": 11, "speed_km_per_s": 2.0, "lifetime_ps": 44, "percent_of_heat": 1.1}], "heat_capacity_weighted_anharmonic_linewidth_percent_of_frequency": 3.7, "cubic_forces_at_classical_thermal_displacements_percent_of_harmonic": 22, "four_phonon_percent_of_heat_carrying_phonons_scattering": 16, "tunnelling_percent_of_conductivity": 13}, "structure": {"cell": {"a": 14.354, "b": 4.306, "c": 9.781, "beta": 121.31}, "sites": [["La", "4i", 0.1255, 0, 0.4139], ["La", "4i", 0.3086, 0, 0.8628], ["N", "4i", 0.3066, 0, 0.6359], ["Te", "2a", 0, 0, 0], ["Te", "4i", 0.3863, 0, 0.2783]], "relaxed_in": "r²SCAN+rVV10", "starting_structure": "a calculated one from the Alexandria database"}, "ground_state": {"method": "r²SCAN+rVV10", "program": "dft", "energy_above_hull_meV_per_atom": 33, "magnetic_order": "none"}, "notes_on_the_results": {"notes": ["The direction of the lowest principal value lies 17° from a.", "The conductivity would be 20% higher without four-phonon scattering, and 2% lower in the relaxation-time approximation.", "Our own correction for the longest sound waves, which phono3py's mesh samples poorly, gives 7% of the conductivity.", "The grains' walls are taken to scatter every phonon. The conductivity in grains includes 0.14 W/(m K) of tunnelling, which was calculated again with the walls' scattering added to the modes' widths. The values by axis within one grain include tunnelling.", "Tunnelling isn't calculated again for the mean values without four-phonon scattering and with one isotope of each element, but is held at 0.14 W/(m K).", "By the fitted force constants, the lowest optical mode at Γ is 61 cm⁻¹, moving the atoms mostly along b, with 67% of its kinetic energy on Te (67% on Te2) and 33% on La (25% on La2); and the lowest mode of the waves that double the cell, at q = (0, 0, 1/2), is 30 cm⁻¹, moving the atoms mostly along a, with 56% of its kinetic energy on Te (30% on Te1 and 26% on Te2) and 43% on La (34% on La2). Under 40 cm⁻¹ the fit can be off by tens of cm⁻¹, and can hide a weak instability. A mode can be low because its atoms are heavy, so these shares needn't show which atom is held most loosely.", "A separate calculation of its harmonic spectrum, by frozen waves, found no imaginary mode at its own wavevectors.", "The remaining notes are on the crystal's structure and ground state.", "The crystal lies 33 meV per atom above another structure of this formula, one from the Materials Project in space group Pnma."]}, "run_times": {"this_property": ["Drawing of randomly displaced supercells: 1 s on 4 vCPUs (AMD EPYC).", "r²SCAN+rVV10 single point, 134 runs: from 7 s (36 atoms, 6 k-points) to 42 s (45 atoms, 18 k-points) on 16 vCPUs, summing to 32 min.", "r²SCAN+rVV10 single point, 28 runs (27 atoms): from 20 s to 33 s (both of those: 2×2×2 k-mesh) on 4 vCPUs, summing to 12 min.", "r²SCAN DFPT permittivity and Born charges with their ground state (9 atoms, 108 k-points, 375-point k-mesh for the density and further k-points of its own for the field's response): 93 s on 16 vCPUs (AMD EPYC).", "phono3py and FourPhonon, phonon Boltzmann transport with three-phonon scattering and randomly sampled four-phonon processes, after a fit of force constants to given forces (9 atoms, 1,050 three-phonon q-points): 4.6 min on 16 vCPUs (Intel Xeon).", "Together these used 11 vCPU-hours."]}}